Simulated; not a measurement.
{"material": "Tl(0001) on Li₂CO₃(001) (zabuyelite structure)", "family": "metal films on oxides and halides", "design": {"metal": "Tl(0001)", "substrate": "Li2CO3(001)"}, "interface": "Tl(0001) on Li₂CO₃(001) (zabuyelite structure)", "metal_structure": "hcp", "model": "A clean film on a clean face, at 0 K. It is strained to a common cell with at least six of its atoms to a layer, and never to a smaller one or a multiple of that, even where the two lattices match, so it usually meets the face at many different sites. The work of adhesion is the work to part them, or twice the metal's surface energy if that is less. The contact angle follows from it by the Young–Dupré equation.", "method": "r²SCAN+rVV10 with PAW at 450 eV, in the DFT code. The learned potential PET-MAD searched for the face's reconstruction and the film's placing, and DFT relaxed the lowest that it found, with the ceramic's lower half held and the film's outer layers rigid. There is no dipole correction. Each material's crystal and surface energy, and an insulator's band edges, were calculated once beforehand, and aren't among this design's timed runs.", "check_against_measurements": {"summary": "The work of adhesion was compared with published wetting, mostly read at second hand (Harding 1970, Ogino 1973, Li 1992, Gladkikh 2015, and others). Nearly all is of liquid drops, whose works were divided by 0.78, the median ratio of the liquids' measured tensions to the calculated surface energies. On 46 pairs, changes were 0.73 J/m² off, against 0.84 for predicting none, but changes of substrate alone were no better than predicting none, and Fe, Co and Ni on silica came out about 1 J/m² too low. So the least change is supported only for a change of metal. A single contact angle, fitted to all pairs, does better, at 0.60. Pairs that reacted in the laboratory were left out, though some are allowed here, such as Ti on MgO. The angle was not scored, and the height and the barrier are unchecked. Three pairs that were found later, on Y₂O₃ and BaTiO₃, were missed by 0.4 to 0.6 J/m², and leave those figures nearly as they are. Only 16 of the listed crystals were compared, so the rest are unchecked, as are films of Sb, Bi and compounds.", "properties": {"work of adhesion": {"bar": "missed, with an error in a change of 0.73 J/m² where at most 0.45 was allowed, and 73% of signs right where 80% were needed", "least_change_taken_as_resolved": "0.8 J/m²"}}, "failed": {"a work of adhesion's change between two substrates": "an error in a change of 0.68 J/m², against a bar of 0.45 and 0.60 for predicting no change"}}, "work_of_adhesion_J_per_m2": 0.3, "work_to_part_J_per_m2": 0.3, "work_to_part_before_sides_relax_J_per_m2": 0.3, "work_to_part_by_PET_MAD_J_per_m2": 0.24, "given_back_as_sides_relax_J_per_m2": {"film": 0.0, "ceramic": 0.01}, "contact_angle_degrees": 111, "metal_surface_energy_J_per_m2": 0.47, "ceramic_surface_energy_mean_of_both_faces_J_per_m2": 0.36, "first_layer_above_highest_ceramic_atom_angstrom": 2.92, "first_layer_to_nearest_ceramic_atom": {"Tl–Li": {"least_angstrom": 3.15, "mean_angstrom": 3.55, "film_atoms": 12, "film_atoms_near_the_least": 6, "near_means_within_angstrom": 0.35}, "Tl–O": {"least_angstrom": 3.18, "mean_angstrom": 3.44, "film_atoms": 12, "film_atoms_near_the_least": 7, "near_means_within_angstrom": 0.35}, "Tl–C": {"least_angstrom": 3.41, "mean_angstrom": 3.79, "film_atoms": 12, "film_atoms_near_the_least": 6, "near_means_within_angstrom": 0.35}}, "in_the_top_angstrom_of_a_cell_of_the_bare_face": "3 O, 2 Li and 1 C", "area_angstrom2": 123.6, "film_principal_strains": [0.0439, -0.0638], "angle_as_laid_between_film_shortest_in_plane_bond_and_face_shortest_repeat_degrees": 0.0, "k_mesh": [3, 2, 1], "electron_barrier_with_HSE06_edges_eV": 3.02, "ceramic_HSE06_gap_on_its_mesh_eV": 7.21, "barrier_range_over_the_middle_atoms_eV": 0.13, "barrier_definition": "The bulk's HSE06 conduction edge, lined up on the electrostatic potential at the slab's middle atoms, less the slab's r²SCAN+rVV10 Fermi level. The range is the span of those atoms' line-ups. That span is between single sites of a thin, relaxed slab, and isn't the mean's error. In 173 test designs the innermost atoms alone moved the mean by at most about 0.25 eV.", "bulk_HSE06_and_r2SCAN_edges_seconds_on_16_CPUs": 14, "crystals": ["Li₂CO₃ is indexed in C2/c, with a = 8.307 Å, b = 4.961 Å, c = 6.047 Å, β = 114.2°, as DFT relaxed it. It started from the Crystallography Open Database's entry 9009642, which PET-MAD relaxed first."], "structure_relaxed_by_PET_MAD": {"cell_angstrom": [[-5.087, 8.518, 0.0], [-9.427, -8.518, 0.0], [0.0, 0.0, 31.214]], "elements": ["Li", "Li", "Li", "Li", "Li", "Li", "O", "O", "O", "O", "O", "O", "C", "C", "C", "C", "C", "C", "O", "O", "O", "O", "O", "O", "O", "O", "O", "O", "O", "O", "Li", "Li", "Li", "Li", "Li", "Li", "Li", "Li", "Li", "Li", "Li", "Li", "O", "O", "O", "O", "O", "O", "C", "C", "C", "C", "C", "C", "O", "O", "O", "O", "O", "O", "O", "O", "O", "O", "O", "O", "Li", "Li", "Li", "Li", "Li", "Li", "Li", "Li", "Li", "Li", "Li", "Li", "O", "O", "O", "O", "O", "O", "C", "C", "C", "C", "C", "C", "O", "O", "O", "O", "O", "O", "O", "O", "O", "O", "O", "O", "Li", "Li", "Li", "Li", "Li", "Li", "Li", "Li", "Li", "Li", "Li", "Li", "O", "O", "O", "O", "O", "O", "C", "C", "C", "C", "C", "C", "O", "O", "O", "O", "O", "O", "O", "O", "O", "O", "O", "O", "Li", "Li", "Li", "Li", "Li", "Li", "Tl", "Tl", "Tl", "Tl", "Tl", "Tl", "Tl", "Tl", "Tl", "Tl", "Tl", "Tl", "Tl", "Tl", "Tl", "Tl", "Tl", "Tl", "Tl", "Tl", "Tl", "Tl", "Tl", "Tl", "Tl", "Tl", "Tl", "Tl", "Tl", "Tl", "Tl", "Tl", "Tl", "Tl", "Tl", "Tl", "Tl", "Tl", "Tl", "Tl", "Tl", "Tl", "Tl", "Tl", "Tl", "Tl", "Tl", "Tl"], "positions_angstrom": [[-6.498, 2.327, 5.521], [-4.203, 6.586, 5.521], [-3.954, -1.933, 5.521], [-1.66, 2.327, 5.521], [-8.792, -1.933, 5.521], [-11.336, 2.327, 5.521], [-7.174, 4.049, 5.5], [-14.306, -0.21, 5.5], [-4.63, -0.21, 5.5], [-11.763, -4.47, 5.5], [-9.468, -0.21, 5.5], [-6.925, -4.47, 5.5], [-8.885, 0.899, 5.733], [-6.591, 5.158, 5.733], [-6.342, -3.36, 5.733], [-4.047, 0.899, 5.733], [-11.18, -3.36, 5.733], [-8.636, -7.619, 5.733], [-4.688, 2.003, 5.687], [-11.82, -2.256, 5.687], [-7.231, 6.263, 5.687], [-9.276, -6.515, 5.687], [-6.982, -2.256, 5.687], [-9.526, 2.003, 5.687], [-7.619, 0.909, 6.04], [-5.324, 5.168, 6.04], [-5.075, -3.35, 6.04], [-2.781, 0.909, 6.04], [-9.913, -3.35, 6.04], [-12.457, 0.909, 6.04], [-4.075, 3.711, 6.153], [-11.207, -0.548, 6.153], [-1.531, -0.548, 6.153], [-8.664, -4.808, 6.153], [-6.369, -0.548, 6.153], [-8.913, 3.711, 6.153], [-7.358, 1.071, 8.017], [-5.063, 5.33, 8.017], [-4.814, -3.188, 8.017], [-2.52, 1.071, 8.017], [-9.652, -3.188, 8.017], [-12.196, 1.071, 8.017], [-3.791, 3.892, 8.146], [-10.924, -0.368, 8.146], [-1.248, -0.368, 8.146], [-8.38, -4.627, 8.146], [-6.086, -0.368, 8.146], [-8.629, 3.892, 8.146], [-7.38, 3.88, 8.468], [-5.085, 8.139, 8.468], [-4.836, -0.38, 8.468], [-2.542, 3.88, 8.468], [-9.674, -0.38, 8.468], [-7.131, -4.639, 8.468], [-6.721, 2.788, 8.451], [-4.427, 7.048, 8.451], [-4.178, -1.471, 8.451], [-1.883, 2.788, 8.451], [-9.016, -1.471, 8.451], [-6.472, -5.73, 8.451], [-9.091, 0.723, 8.811], [-6.797, 4.982, 8.811], [-6.548, -3.536, 8.811], [-4.254, 0.723, 8.811], [-11.386, -3.536, 8.811], [-8.842, -7.795, 8.811], [-4.92, 2.534, 8.936], [-12.053, -1.725, 8.936], [-2.377, -1.725, 8.936], [-9.509, -5.984, 8.936], [-7.215, -1.725, 8.936], [-9.758, 2.534, 8.936], [-8.813, 0.868, 10.764], [-6.515, 5.135, 10.769], [-6.27, -3.385, 10.764], [-3.973, 0.875, 10.77], [-11.112, -3.388, 10.772], [-8.561, -7.65, 10.766], [-4.653, 2.706, 10.919], [-11.794, -1.561, 10.923], [-2.114, -1.555, 10.922], [-9.24, -5.821, 10.92], [-6.956, -1.561, 10.921], [-9.491, 2.7, 10.917], [-4.09, 3.782, 11.35], [-11.222, -0.483, 11.337], [-1.543, -0.476, 11.338], [-8.68, -4.739, 11.34], [-6.384, -0.482, 11.332], [-8.928, 3.779, 11.34], [-7.083, 0.584, 11.512], [-4.797, 4.842, 11.538], [-4.549, -3.68, 11.53], [-2.241, 0.59, 11.517], [-9.389, -3.682, 11.527], [-11.92, 0.584, 11.519], [-7.668, 3.798, 11.59], [-5.37, 8.051, 11.588], [-5.123, -0.472, 11.577], [-2.831, 3.796, 11.606], [-9.96, -0.474, 11.581], [-7.419, -4.718, 11.587], [-6.384, 2.365, 11.648], [-4.09, 6.616, 11.676], [-3.842, -1.901, 11.658], [-1.542, 2.371, 11.664], [-8.681, -1.912, 11.665], [-11.225, 2.364, 11.65], [-7.356, 3.871, 13.65], [-5.073, 8.13, 13.638], [-4.818, -0.393, 13.641], [-2.529, 3.87, 13.678], [-9.651, -0.399, 13.628], [-7.108, -4.629, 13.626], [-6.108, 2.433, 13.644], [-13.237, -1.814, 13.671], [-3.567, -1.83, 13.654], [-10.679, -6.073, 13.664], [-8.398, -1.837, 13.667], [-10.946, 2.448, 13.644], [-4.856, 2.426, 13.982], [-11.984, -1.818, 14.012], [-2.317, -1.823, 13.998], [-9.427, -6.088, 14.009], [-7.145, -1.824, 14.006], [-9.694, 2.428, 13.984], [-9.056, 1.324, 14.012], [-6.757, 5.593, 14.07], [-6.49, -2.918, 14.065], [-4.204, 1.329, 13.993], [-11.349, -2.924, 14.083], [-8.795, -7.197, 14.061], [-4.282, 3.532, 14.278], [-11.395, -0.707, 14.246], [-1.737, -0.71, 14.24], [-8.837, -4.984, 14.271], [-6.574, -0.704, 14.247], [-9.104, 3.531, 14.265], [-7.263, 0.934, 13.648], [-4.957, 5.195, 13.732], [-4.708, -3.339, 13.682], [-2.408, 0.942, 13.668], [-9.557, -3.335, 13.731], [-12.093, 0.935, 13.677], [-5.167, -2.625, 17.239], [-6.808, 0.234, 17.212], [-8.755, -2.614, 17.296], [-10.676, -5.515, 17.308], [-3.192, 0.169, 17.241], [-8.512, 3.088, 17.195], [-10.447, 0.225, 17.181], [-12.326, -2.663, 17.345], [-4.831, 3.047, 17.295], [-7.1, -5.467, 17.18], [-14.042, 0.186, 17.204], [-6.54, 5.877, 17.253], [-3.286, -2.24, 20.158], [-4.969, 0.608, 20.174], [-6.905, -2.208, 20.164], [-8.837, -5.055, 20.153], [-10.781, -7.909, 20.144], [-6.674, 3.447, 20.181], [-8.609, 0.631, 20.158], [-10.521, -2.194, 20.193], [-12.461, -5.054, 20.204], [-10.32, 3.454, 20.136], [-12.24, 0.625, 20.142], [-14.171, -2.213, 20.191], [-4.997, -2.948, 22.955], [-6.693, -0.108, 22.955], [-8.626, -2.948, 22.955], [-10.559, -5.787, 22.955], [-3.065, -0.108, 22.955], [-8.389, 2.731, 22.955], [-10.322, -0.108, 22.955], [-12.254, -2.948, 22.955], [-4.76, 2.731, 22.955], [-6.93, -5.787, 22.955], [-13.95, -0.108, 22.955], [-6.456, 5.571, 22.955], [-3.144, -2.001, 25.714], [-4.839, 0.838, 25.714], [-6.772, -2.001, 25.714], [-8.705, -4.841, 25.714], [-10.638, -7.68, 25.714], [-6.535, 3.678, 25.714], [-8.468, 0.838, 25.714], [-10.4, -2.001, 25.714], [-12.333, -4.841, 25.714], [-10.163, 3.678, 25.714], [-12.096, 0.838, 25.714], [-14.029, -2.001, 25.714]]}, "structure_relaxed_by_DFT": {"cell_angstrom": [[-5.087, 8.518, 0.0], [-9.427, -8.518, 0.0], [0.0, 0.0, 31.214]], "elements": ["Li", "Li", "Li", "Li", "Li", "Li", "O", "O", "O", "O", "O", "O", "C", "C", "C", "C", "C", "C", "O", "O", "O", "O", "O", "O", "O", "O", "O", "O", "O", "O", "Li", "Li", "Li", "Li", "Li", "Li", "Li", "Li", "Li", "Li", "Li", "Li", "O", "O", "O", "O", "O", "O", "C", "C", "C", "C", "C", "C", "O", "O", "O", "O", "O", "O", "O", "O", "O", "O", "O", "O", "Li", "Li", "Li", "Li", "Li", "Li", "Li", "Li", "Li", "Li", "Li", "Li", "O", "O", "O", "O", "O", "O", "C", "C", "C", "C", "C", "C", "O", "O", "O", "O", "O", "O", "O", "O", "O", "O", "O", "O", "Li", "Li", "Li", "Li", "Li", "Li", "Li", "Li", "Li", "Li", "Li", "Li", "O", "O", "O", "O", "O", "O", "C", "C", "C", "C", "C", "C", "O", "O", "O", "O", "O", "O", "O", "O", "O", "O", "O", "O", "Li", "Li", "Li", "Li", "Li", "Li", "Tl", "Tl", "Tl", "Tl", "Tl", "Tl", "Tl", "Tl", "Tl", "Tl", "Tl", "Tl", "Tl", "Tl", "Tl", "Tl", "Tl", "Tl", "Tl", "Tl", "Tl", "Tl", "Tl", "Tl", "Tl", "Tl", "Tl", "Tl", "Tl", "Tl", "Tl", "Tl", "Tl", "Tl", "Tl", "Tl", "Tl", "Tl", "Tl", "Tl", "Tl", "Tl", "Tl", "Tl", "Tl", "Tl", "Tl", "Tl"], "positions_angstrom": [[-6.498, 2.327, 5.521], [-4.203, 6.586, 5.521], [-3.954, -1.933, 5.521], [-1.66, 2.327, 5.521], [-8.792, -1.933, 5.521], [-11.336, 2.327, 5.521], [-7.174, 4.049, 5.5], [-14.306, -0.21, 5.5], [-4.63, -0.21, 5.5], [-11.763, -4.47, 5.5], [-9.468, -0.21, 5.5], [-6.925, -4.47, 5.5], [-8.885, 0.899, 5.733], [-6.591, 5.158, 5.733], [-6.342, -3.36, 5.733], [-4.047, 0.899, 5.733], [-11.18, -3.36, 5.733], [-8.636, -7.619, 5.733], [-4.688, 2.003, 5.687], [-11.82, -2.256, 5.687], [-7.231, 6.263, 5.687], [-9.276, -6.515, 5.687], [-6.982, -2.256, 5.687], [-9.526, 2.003, 5.687], [-7.619, 0.909, 6.04], [-5.324, 5.168, 6.04], [-5.075, -3.35, 6.04], [-2.781, 0.909, 6.04], [-9.913, -3.35, 6.04], [-12.457, 0.909, 6.04], [-4.075, 3.711, 6.153], [-11.207, -0.548, 6.153], [-1.531, -0.548, 6.153], [-8.664, -4.808, 6.153], [-6.369, -0.548, 6.153], [-8.913, 3.711, 6.153], [-7.358, 1.071, 8.017], [-5.063, 5.33, 8.017], [-4.814, -3.188, 8.017], [-2.52, 1.071, 8.017], [-9.652, -3.188, 8.017], [-12.196, 1.071, 8.017], [-3.791, 3.892, 8.146], [-10.924, -0.368, 8.146], [-1.248, -0.368, 8.146], [-8.38, -4.627, 8.146], [-6.086, -0.368, 8.146], [-8.629, 3.892, 8.146], [-7.38, 3.88, 8.468], [-5.085, 8.139, 8.468], [-4.836, -0.38, 8.468], [-2.542, 3.88, 8.468], [-9.674, -0.38, 8.468], [-7.131, -4.639, 8.468], [-6.721, 2.788, 8.451], [-4.427, 7.048, 8.451], [-4.178, -1.471, 8.451], [-1.883, 2.788, 8.451], [-9.016, -1.471, 8.451], [-6.472, -5.73, 8.451], [-9.091, 0.723, 8.811], [-6.797, 4.982, 8.811], [-6.548, -3.536, 8.811], [-4.254, 0.723, 8.811], [-11.386, -3.536, 8.811], [-8.842, -7.795, 8.811], [-4.92, 2.534, 8.936], [-12.053, -1.725, 8.936], [-2.377, -1.725, 8.936], [-9.509, -5.984, 8.936], [-7.215, -1.725, 8.936], [-9.758, 2.534, 8.936], [-8.758, 0.872, 10.777], [-6.453, 5.141, 10.753], [-6.213, -3.376, 10.77], [-3.909, 0.873, 10.774], [-11.048, -3.38, 10.754], [-8.502, -7.65, 10.773], [-4.577, 2.675, 10.875], [-11.728, -1.581, 10.895], [-2.043, -1.58, 10.884], [-9.176, -5.846, 10.879], [-6.893, -1.572, 10.895], [-9.423, 2.684, 10.886], [-3.996, 3.784, 11.204], [-11.139, -0.481, 11.238], [-1.458, -0.481, 11.237], [-8.592, -4.738, 11.201], [-6.306, -0.475, 11.248], [-8.843, 3.788, 11.232], [-6.972, 0.612, 11.318], [-4.656, 4.873, 11.205], [-4.425, -3.645, 11.288], [-2.12, 0.608, 11.288], [-9.248, -3.647, 11.196], [-11.796, 0.611, 11.279], [-7.584, 3.782, 11.521], [-5.29, 8.02, 11.538], [-5.048, -0.489, 11.531], [-2.746, 3.775, 11.527], [-9.883, -0.5, 11.537], [-7.343, -4.746, 11.524], [-6.315, 2.346, 11.635], [-4.029, 6.575, 11.682], [-3.773, -1.921, 11.659], [-1.482, 2.336, 11.661], [-8.626, -1.946, 11.677], [-11.162, 2.339, 11.655], [-7.285, 3.955, 13.516], [-5.002, 8.197, 13.521], [-4.757, -0.321, 13.528], [-2.471, 3.96, 13.526], [-9.609, -0.35, 13.526], [-7.076, -4.568, 13.515], [-6.06, 2.496, 13.61], [-13.195, -1.795, 13.662], [-3.497, -1.77, 13.634], [-10.653, -6.016, 13.633], [-8.363, -1.805, 13.662], [-10.902, 2.504, 13.63], [-4.796, 2.506, 13.908], [-11.928, -1.771, 13.955], [-2.234, -1.76, 13.945], [-9.386, -6.007, 13.928], [-7.092, -1.782, 13.932], [-9.635, 2.487, 13.914], [-9.011, 1.373, 13.945], [-6.675, 5.656, 13.996], [-6.434, -2.875, 13.965], [-4.147, 1.404, 13.931], [-11.269, -2.865, 14.009], [-8.741, -7.111, 13.945], [-4.218, 3.617, 14.164], [-11.352, -0.651, 14.174], [-1.652, -0.649, 14.184], [-8.805, -4.901, 14.18], [-6.51, -0.663, 14.144], [-9.025, 3.585, 14.148], [-7.193, 1.056, 14.018], [-4.878, 5.344, 14.326], [-4.621, -3.204, 14.12], [-2.341, 1.078, 14.139], [-9.476, -3.177, 14.345], [-12.023, 1.081, 14.148], [-5.158, -2.915, 17.309], [-6.77, -0.061, 17.255], [-8.716, -2.876, 17.392], [-10.696, -5.733, 17.253], [-3.213, -0.074, 17.234], [-8.489, 2.793, 17.234], [-10.415, -0.052, 17.2], [-12.344, -2.886, 17.314], [-4.863, 2.813, 17.301], [-7.091, -5.73, 17.174], [-14.085, -0.066, 17.182], [-6.599, 5.629, 17.323], [-3.304, -2.128, 19.989], [-4.967, 0.715, 19.992], [-6.905, -2.127, 20.013], [-8.844, -4.993, 19.972], [-10.768, -7.826, 19.958], [-6.679, 3.556, 20.0], [-8.592, 0.714, 19.971], [-10.535, -2.109, 20.0], [-12.451, -4.973, 19.998], [-10.32, 3.528, 19.96], [-12.23, 0.708, 19.942], [-14.155, -2.124, 19.99], [-5.002, -2.861, 22.596], [-6.697, -0.022, 22.596], [-8.63, -2.861, 22.596], [-10.563, -5.701, 22.596], [-3.069, -0.022, 22.596], [-8.393, 2.818, 22.596], [-10.326, -0.022, 22.596], [-12.258, -2.861, 22.596], [-4.764, 2.818, 22.596], [-6.934, -5.701, 22.596], [-13.954, -0.022, 22.596], [-6.46, 5.657, 22.596], [-3.148, -1.915, 25.354], [-4.843, 0.925, 25.354], [-6.776, -1.915, 25.354], [-8.709, -4.754, 25.354], [-10.642, -7.594, 25.354], [-6.539, 3.764, 25.354], [-8.472, 0.925, 25.354], [-10.405, -1.915, 25.354], [-12.337, -4.754, 25.354], [-10.168, 3.764, 25.354], [-12.1, 0.925, 25.354], [-14.033, -1.915, 25.354]]}, "run_times": ["search of a film's placings with PET-MAD (192 atoms): 150 s on 16 vCPUs (AMD EPYC).", "r²SCAN+rVV10 relaxation of a slab, 5 runs (48 to 192 atoms): 66 to 1,396 s each on 16 vCPUs (AMD EPYC, Intel Xeon).", "r²SCAN+rVV10 levels of a slab (192 atoms): 114 s on 16 vCPUs (Intel Xeon)."]}